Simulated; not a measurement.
{"formula": "Ti6ON2", "space_group": "P-31m", "property": "plasma frequency and Fermi velocity", "method": {"name": "r²SCAN", "program": "The DFT code and BoltzTraP2 26.3.1", "known_error": "In our tests on 28 metals, its plasma frequencies missed the measured ones by 13% in the median and were mostly too high, most of all in the magnets Fe and FeSn, at 1.7 and 2.6 times the measured."}, "notes": ["BoltzTraP2 interpolated the bands from 252 irreducible k-points. The sums over the Fermi surface are at 300 K, without spin–orbit coupling. The plasma frequency is Drude's, unscreened. All electrons are taken to have one mean free path λ, which isn't calculated. Correlations that make electrons heavier are left out."], "values": {"plasma_frequency_eV": 3.04, "rms_fermi_velocity_1e5_m_per_s": 2.61, "resistivity_times_mean_free_path_1e-16_ohm_m2": 15.8, "lowest_plasma_frequency_eV": 2.68, "highest_plasma_frequency_eV": 3.64, "resistivity_times_mean_free_path_along_best_axis_1e-16_ohm_m2": 10.8, "resistivity_times_mean_free_path_along_worst_axis_1e-16_ohm_m2": 20.7}, "structure": {"cell": {"a": 5.171, "c": 4.762}, "sites": [["Ti", "6k", 0.3373, 0, 0.2528], ["O", "1a", 0, 0, 0], ["N", "2c", "1/3", "2/3", 0]], "relaxed_in": "r²SCAN", "starting_structure": "a calculated one from the Alexandria database"}, "ground_state": {"method": "r²SCAN", "program": "dft", "energy_above_hull_meV_per_atom": 15, "magnetic_order": "none"}, "notes_on_the_results": {"notes": ["The plasma frequency is 2.68 eV in the ab plane and 3.64 along c, with a root mean square of 3.04. On their own k-mesh, these sums have 0.64 states per eV and atom at the Fermi level.", "The resistivity times λ is 20.7 × 10⁻¹⁶ Ω m² in the ab plane and 10.8 along c, with a harmonic mean of 15.8."]}, "run_times": {"this_property": ["r²SCAN single point with band energies (9 atoms, 8×8×8 k-mesh, bands at 95 k-points): 17 s on 4 vCPUs (AMD EPYC).", "r²SCAN single point with band energies, 2 runs (9 atoms, 8×8×8 k-mesh): 7 s (bands at 252 k-points) and 9 s (bands at 320 k-points) on 16 vCPUs (AMD EPYC).", "BoltzTraP2, band interpolation and Boltzmann transport, 2 runs (9 atoms, 7 bands): 3 s (95 irreducible k-points) and 4 s (252 irreducible k-points) on 4 vCPUs (AMD EPYC).", "Together these used 5.9 vCPU-minutes."]}}